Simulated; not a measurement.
{"material": "amorphous B₆₀Si₂₁Na₁₉ oxide", "family": "silicate glasses and oxynitrides", "design": {"base": "B", "second": "Si", "second_percent": 21, "third": "Na", "third_percent": 19, "fourth": null, "fourth_percent": 0, "nitrogen": 0}, "nominal_atomic_percent": {"B": 24.84, "Na": 7.87, "O": 58.59, "Si": 8.7}, "method": "One cell of this glass, which learned potentials quenched from the melt and DFT then relaxed. One cell's values scatter about the glass's. Springs kept the hot anions from pairing. So fast a quench leaves more disorder than a real glass has, and the composition may really crystallise or unmix. VASP then calculated the cells in r²SCAN+rVV10 at one k-point, without spin. A cell counts as relaxed if no force is over 0.15 eV/Å. A learned potential proposes how the ions follow a strain or a field, and directions in which it slides are pinned. That can leave one cell's modulus a fifth too high. The moduli are Voigt's averages, an upper bound. Neighbours are counted within 1.32 times the cation's usual distance to its three nearest anions, and their means are over the cations. The mean bond length averages each kind of bond's median. The formation energy is from the elements' crystals and molecules, whose runs had their own cutoff and k-meshes, with no correction. The electrons' responses are plain r²SCAN's. The spectrum is of independent electrons on a finer mesh, with the empty bands raised by HSE06's shift. Tauc's line is fitted where α is 30,000 to 200,000 per cm, and no gap is given where it ends well below the cells' lowest transitions. The index is at 633 nm, from ε∞ in a finite field, with that spectrum's dispersion.", "check_against_measurements": {"summary": "Against measurements on dense films and bulk glasses of oxides and oxynitrides, this method's mean error, and its root-mean-square error in a change, were: density 1% low and 5% (45 cases); Young's modulus 18% low and 21% (29 cases); index 1% high and 3% (34 cases); dielectric constant κ 3% low and 37% (76 cases); Tauc gap 13% low and 23% (31 cases, and 1 with no value). Over amorphous materials of all sorts, they were 1% high and 2% for 50 bond lengths, and 1% high and 13% for 53 coordination numbers. No formation energy or thermal conductivity was compared.", "properties": {"density": {"bar": "met", "least_change_taken_as_resolved": "12%"}, "Young's modulus": {"bar": "missed, with an error in a change of 21% (23% among films), against a bar of 11% and 64% for predicting no change", "least_change_taken_as_resolved": "26%"}, "refractive index": {"bar": "missed, with an error in a change of 4.1% among films, against a bar of 3.5% and 19% for predicting no change", "least_change_taken_as_resolved": "7%"}, "dielectric constant κ": {"bar": "missed, with an error in a change of 37% (45% among films), against a bar of 15% and 90% for predicting no change", "least_change_taken_as_resolved": "57%"}, "Tauc gap": {"bar": "missed, with an error in a change of 23%, against a bar of 9% and 39% for predicting no change", "least_change_taken_as_resolved": "26%"}, "mean bond length": {"bar": "missed, with an error in a change of 2.7% among films, against a bar of 2% and 22% for predicting no change", "least_change_taken_as_resolved": "4%"}, "mean coordination number": {"bar": "missed, with an error in a change of 13% (15% among films), against a bar of 10% and 69% for predicting no change", "least_change_taken_as_resolved": "17%"}}}, "atoms_in_the_cell": {"B": 26, "Na": 8, "O": 61, "Si": 9}, "density_g_per_cm3": 2.122, "youngs_modulus_gpa": 33.807, "mean_coordination": 3.814, "mean_bond_length_angstrom": 1.718, "formation_energy_ev_per_atom": -2.605, "static_dielectric_constant": 4.612, "refractive_index": 1.481, "tauc_gap_ev": 6.932, "bulk_modulus_gpa": 21.725, "shear_modulus_gpa": 13.625, "electronic_dielectric_constant": 2.169, "hse06_gap_between_levels_at_gamma_ev": 5.74, "failures": [], "structure_from_the_learned_potential": {"cubic_cell_side_angstrom": 11.103, "positions_angstrom": {"B": [[5.388, 3.021, 8.871], [4.865, 2.142, 0.06], [6.46, 9.226, 3.04], [3.208, 5.946, 4.115], [1.638, 9.198, 6.025], [9.255, 10.932, 8.479], [2.879, 3.033, 1.239], [11.03, 8.65, 1.182], [7.031, 9.026, 0.383], [4.518, 3.903, 3.85], [4.276, 0.922, 8.448], [1.38, 4.628, 0.469], [1.022, 0.533, 5.705], [7.409, 6.16, 6.836], [6.117, 11.094, 4.813], [6.142, 2.557, 5.056], [11.096, 6.171, 1.838], [6.41, 6.535, 0.013], [0.919, 10.799, 1.034], [8.042, 3.82, 6.188], [7.936, 10.668, 6.427], [5.748, 11.067, 10.302], [3.026, 10.01, 1.865], [6.287, 5.34, 8.867], [4.143, 8.013, 2.903], [2.196, 7.808, 8.187]], "Na": [[4.827, 8.756, 5.901], [3.008, 7.043, 0.309], [3.239, 2.389, 6.348], [10.376, 8.985, 4.004], [7.239, 0.434, 1.742], [2.469, 10.184, 9.278], [0.01, 6.592, 9.477], [7.097, 8.531, 8.64]], "O": [[6.652, 10.111, 10.473], [0.766, 10.385, 6.133], [6.646, 6.332, 7.977], [3.241, 10.876, 2.875], [7.657, 8.5, 3.609], [2.67, 9.401, 4.985], [5.191, 1.962, 8.056], [0.979, 5.896, 0.713], [2.766, 6.438, 5.306], [7.316, 7.181, 5.933], [4.889, 3.051, 10.157], [3.616, 6.741, 3.086], [8.482, 8.985, 0.413], [9.204, 7.76, 9.16], [8.899, 0.269, 5.72], [8.248, 5.09, 6.685], [4.672, 11.083, 5.151], [4.011, 2.294, 1.113], [8.248, 10.317, 7.737], [9.661, 4.243, 3.931], [5.996, 4.116, 8.327], [0.369, 0.853, 0.556], [9.001, 2.887, 6.397], [7.141, 5.835, 3.745], [9.688, 10.388, 9.623], [2.335, 8.884, 7.295], [0.525, 3.62, 0.038], [9.876, 5.402, 1.557], [4.831, 11.025, 9.274], [6.424, 9.294, 1.619], [6.183, 5.53, 10.191], [10.899, 7.607, 1.996], [1.808, 2.485, 1.923], [9.784, 1.02, 8.053], [5.714, 1.055, 0.091], [6.741, 10.307, 5.943], [6.503, 7.809, 10.761], [10.987, 8.586, 10.925], [0.271, 5.47, 5.691], [4.812, 2.894, 4.72], [0.528, 5.743, 3.131], [5.224, 8.43, 3.562], [6.393, 6.124, 1.317], [1.58, 6.623, 7.662], [7.791, 3.9, 2.053], [6.43, 10.568, 3.544], [0.159, 9.909, 1.774], [2.712, 4.278, 0.66], [9.482, 6.824, 4.427], [5.335, 4.204, 2.807], [6.864, 3.625, 5.529], [2.176, 0.872, 5.009], [0.764, 8.09, 5.615], [6.638, 1.354, 4.908], [0.12, 1.564, 5.874], [3.348, 4.572, 4.052], [2.547, 7.867, 9.444], [3.469, 8.715, 1.87], [2.242, 10.466, 0.791], [3.048, 0.917, 8.04], [10.116, 2.663, 1.895]], "Si": [[10.53, 5.567, 4.314], [0.392, 2.374, 1.1], [1.331, 6.645, 6.06], [9.482, 8.861, 10.236], [6.669, 5.026, 2.444], [7.873, 7.125, 4.371], [9.724, 1.453, 6.484], [9.386, 4.069, 2.323], [3.243, 10.829, 4.503]]}}, "structure_relaxed_by_dft": {"cubic_cell_side_angstrom": 10.984, "positions_angstrom": {"B": [[5.51, 2.903, 8.694], [4.863, 2.111, 10.97], [6.306, 9.092, 2.94], [3.106, 5.796, 4.16], [1.625, 9.117, 5.98], [9.167, 10.92, 8.414], [2.894, 3.052, 1.19], [10.922, 8.656, 1.293], [6.818, 8.863, 0.311], [4.376, 3.736, 3.893], [4.129, 0.998, 8.23], [1.383, 4.657, 0.467], [1.073, 0.568, 5.615], [7.348, 6.096, 6.71], [6.107, 10.91, 4.725], [6.035, 2.448, 5.034], [10.967, 6.159, 1.876], [6.472, 6.313, 0.022], [0.957, 10.738, 1.051], [7.934, 3.776, 6.029], [7.936, 10.521, 6.322], [5.538, 10.888, 10.088], [3.024, 9.868, 1.84], [6.587, 5.116, 8.803], [4.029, 7.854, 2.923], [2.157, 7.792, 8.191]], "Na": [[4.811, 8.613, 5.879], [3.137, 6.892, 0.325], [2.804, 2.678, 6.182], [10.255, 8.972, 4.072], [7.315, 0.226, 1.539], [2.287, 10.245, 9.168], [0.078, 6.678, 9.553], [7.05, 8.413, 8.46]], "O": [[6.323, 9.822, 10.209], [0.775, 10.319, 6.078], [6.695, 6.18, 7.922], [3.322, 10.739, 2.823], [7.54, 8.388, 3.442], [2.631, 9.276, 4.915], [5.173, 1.913, 7.847], [0.981, 5.919, 0.752], [2.707, 6.316, 5.359], [7.152, 7.145, 5.848], [4.927, 3.005, 9.95], [3.535, 6.571, 3.13], [8.271, 9.059, 0.434], [9.14, 7.803, 9.099], [8.929, 0.212, 5.617], [8.199, 5.065, 6.445], [4.692, 10.857, 5.14], [4.002, 2.286, 1.03], [8.172, 10.285, 7.675], [9.494, 4.202, 3.909], [6.349, 3.886, 8.248], [0.401, 0.884, 0.512], [8.882, 2.841, 6.251], [7.004, 5.758, 3.693], [9.537, 10.442, 9.61], [2.333, 8.827, 7.255], [0.53, 3.654, 0.017], [9.735, 5.402, 1.565], [4.575, 10.955, 9.102], [6.14, 9.087, 1.519], [6.64, 5.246, 10.137], [10.766, 7.591, 2.073], [1.82, 2.524, 1.894], [9.748, 1.081, 7.942], [5.668, 0.983, 0.002], [6.79, 10.073, 5.794], [6.539, 7.571, 10.598], [10.827, 8.646, 10.915], [0.21, 5.394, 5.719], [4.682, 2.708, 4.732], [0.516, 5.682, 3.159], [5.117, 8.301, 3.562], [6.087, 5.961, 1.29], [1.537, 6.587, 7.694], [7.648, 3.849, 1.996], [6.342, 10.449, 3.407], [0.223, 9.902, 1.894], [2.728, 4.31, 0.627], [9.343, 6.784, 4.405], [5.184, 4.076, 2.858], [6.719, 3.573, 5.441], [2.216, 0.87, 4.903], [0.718, 8.01, 5.622], [6.621, 1.284, 4.879], [0.196, 1.63, 5.767], [3.205, 4.409, 4.135], [2.458, 7.89, 9.461], [3.335, 8.534, 1.896], [2.257, 10.37, 0.771], [2.896, 1.119, 7.845], [10.004, 2.662, 1.862]], "Si": [[10.373, 5.511, 4.324], [0.404, 2.4, 1.07], [1.271, 6.57, 6.093], [9.345, 8.905, 10.195], [6.486, 4.912, 2.438], [7.736, 7.062, 4.285], [9.679, 1.466, 6.362], [9.236, 4.044, 2.295], [3.276, 10.686, 4.447]]}}, "run_times": ["melt and quench on the learned potential PET-MAD-S 1.6 (with VASP's single points, to correct its pressure), 6 runs (96 to 104 atoms): 5,805 to 12,353 s each on 4 vCPUs (AMD EPYC, Intel Xeon).", "r²SCAN+rVV10 relaxation in VASP, 6 runs (96 to 104 atoms): 871 to 3,485 s each on 16 vCPUs (AMD EPYC, Intel Xeon).", "r²SCAN response to a field in VASP, 4 runs (99 to 104 atoms): 1,269 to 1,966 s each on 16 vCPUs (AMD EPYC, Intel Xeon).", "r²SCAN response to a field in VASP (again, by damped steps, as the Born charges had missed their sum rule) (104 atoms): 1,589 s on 16 vCPUs (Intel Xeon).", "r²SCAN+rVV10 force constants in VASP, 4 runs (99 to 104 atoms): 961 to 1,463 s each on 16 vCPUs (AMD EPYC).", "r²SCAN+rVV10 elastic constants in VASP, 6 runs (96 to 104 atoms): 1,366 to 3,454 s each on 16 vCPUs (AMD EPYC, Intel Xeon).", "HSE06 levels in VASP, 4 runs (99 to 104 atoms): 116 to 213 s each on 16 vCPUs (AMD EPYC).", "r²SCAN optical spectrum in VASP, 4 runs (99 to 104 atoms): 530 to 1,034 s each on 16 vCPUs (AMD EPYC, Intel Xeon)."]}